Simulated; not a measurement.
{"formula": "MoO3", "space_group": "R3c", "property": "spin–orbit splittings at the band edges", "method": {"name": "r²SCAN with spin–orbit coupling", "program": "dft", "known_error": "In our tests on 11 semiconductors with no atom heavier than tellurium, r²SCAN's split-off energies were typically 5% under the measured ones (in Carrier and Wei, arXiv:cond-mat/0403409), while its gaps are usually too narrow, and its spin splittings have had only one test against measurement (Sakano et al., arXiv:1205.3005)."}, "notes": ["The bands, and so the gap, were made self-consistent with spin–orbit coupling, with no atom moved.", "Coordinates of k are in the reciprocal axes of the conventional cell.", "The remaining notes are on the crystal's structure and ground state.", "The gap in r²SCAN is typically 20 to 30% too narrow, by our tests."], "caution": "The crystal's structure or ground state is in some doubt; see the notes after the results.", "values": {"r²SCAN_gap_without_the_coupling_eV": 2.76, "r²SCAN_gap_with_the_coupling_eV": 2.69, "valence_top_at": "Γ", "conduction_bottom_at": "near k = (0.31, 0, 0.28)", "valence_spin_splitting_meV": 0, "valence_spin_splitting_coefficient_α_eV_Å": "under 0.05", "conduction_spin_splitting_meV": 130}, "measured": ["Measured on MoO3 (orthorhombic alpha-MoO3, Pnma): band gap 3.2 eV.", "Measured on MoO3 (α, orthorhombic): band gap 3.0 eV (bulk, approximate value).", "Measured on MoO3 (Pnma): band gap 2.9 eV."], "structure": {"cell": {"a": 5.266, "c": 13.459}, "sites": [["Mo", "6a", 0, 0, 0], ["O", "18b", 0.0002, 0.4286, 0.2747]], "relaxed_in": "r²SCAN", "starting_structure": "a calculated one from the Alexandria database"}, "ground_state": {"method": "r²SCAN", "program": "dft", "energy_above_hull_meV_per_atom": 14, "magnetic_order": "none"}, "notes_on_the_results": {"notes": ["Without the coupling, the valence edge at Γ has three levels within 76 meV. With it, the second pair of levels there lies 11 meV lower than the first, and the third 84 meV lower. The closest fit to one threefold level has a split-off energy of 19 meV. That doesn't count as a value, since unrelated levels can fit so small an energy by chance.", "Without the coupling, the conduction edge isn't a threefold level that lies clear of the other bands, so it gets no split-off energy.", "Spins at the valence edge: the band's two branches lie within 1 meV of each other. Near Γ they have no splitting that is linear in k, or one with a coefficient under 0.05 eV Å.", "Spins at the conduction edge: the band's two branches lie 133 meV apart, with their spins along [1 0 0]. The edge is a valley away from the k-points at which time reversal makes them meet, so it has no linear coefficient. Of such points the band comes nearest to the edge at Γ, 188 meV higher, near which its branches part by 2αk, with α of 0.14 eV Å roughly along [1 2 2], 0.06 along [1 0 0], and next to nothing at right angles to both.", "The remaining notes are on the crystal's structure and ground state.", "The crystal's relaxation began in space group Cc with 8 atoms in the primitive cell, and ended within 0.03 Å of the higher symmetry of space group R3c.", "The crystal lies 14 meV per atom above another structure of this formula, one from the Materials Project in space group P2_1/c."]}, "run_times": {"this_property": ["r²SCAN+SOC single point with band energies (8 atoms, 100 k-points, with a search for the band edges over many further k-points): 14 s on 16 vCPUs (AMD EPYC)."]}}